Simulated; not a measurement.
{"formula": "HfZrMoPt", "space_group": "P4mm", "property": "optical response and colour of a metal", "method": {"name": "r²SCAN", "program": "dft", "known_error": "In our tests on 21 metals, its reflectance near 633 nm missed the measured one by 4 percentage points in the median, but by 19 to 28 in copper, TiN and AuAl₂, and in an earlier test by 38 in VN."}, "notes": ["The spectrum is that of independent particles, without local fields or spin–orbit coupling. The free electrons' damping isn't calculated, but taken as 0.1 eV. The transitions between bands are smeared by 0.1 eV, and their lifetimes, which would smooth peaks and dips, are left out.", "A reflectance is a flat surface's at normal incidence, and the colour is that of its mirror reflection in daylight. They and ε are means over polarisations. The film is free-standing and has that mean ε, and the sunlight is AM1.5G. The sphere is far smaller than the wavelength, and a value for a range is a mean over photon energy.", "The lowest plasmon is taken as the first energy at which ε₁ rises through zero with an ε₂ under 2, or under 5 if that zero is sharp. The strongest peak of energy loss can lie far higher. Over 8 eV ε₁ often grazes zero, so the plasmon can be many eV wide, and another zero could have counted. Its energy hasn't been tested against measurement."], "values": {"unscreened_plasma_energy_of_free_electrons_eV": 4.72, "least_unscreened_plasma_energy_over_polarisations_eV": 4.21, "polarisation_of_plasmon_and_onset": "across c", "lowest_plasmon_eV": 13.51, "interband_onset_eV": null, "reflectance_percent": {"450 nm": 56, "550 nm": 56, "633 nm": 55, "650 nm": 55}, "permittivity_at_633_nm": {"ε1": 2.5, "ε2": 24}, "interband_ε2": {"0.5 eV": 54, "0.75 eV": 51, "1 eV": 39, "1.25 eV": 33, "1.5 eV": 30, "2 eV": 24, "3 eV": 18, "5 eV": 12}, "colour_CIELAB": {"L*": 79, "a*": -1, "b*": 0, "C*": 1}, "sunlight_absorbed_by_an_opaque_piece_percent": 40, "daylight_through_a_10_nm_film_percent": 18, "width_of_hyperbolic_range_eV": 0.0, "absorption_of_a_small_sphere_in_water_um2_per_um3": {"400 to 700 nm": 12, "700 to 1350 nm": 4.5}, "mean_interband_ε2_from_800_to_2500_nm": 41}, "structure": {"cell": {"a": 3.349, "c": 6.509}, "sites": [["Hf", "1a", 0, 0, 0], ["Zr", "1a", 0, 0, 0.4882], ["Mo", "1b", 0.5, 0.5, 0.2433], ["Pt", "1b", 0.5, 0.5, 0.7484]], "relaxed_in": "r²SCAN", "starting_structure": "a calculated one from the Alexandria database"}, "ground_state": {"method": "r²SCAN", "program": "dft", "energy_above_hull_meV_per_atom": 32, "magnetic_order": "none"}, "notes_on_the_results": {"notes": ["The free electrons' plasma energy is 4.72 eV (5.0 across c and 4.2 along c). The plasmon is given for light polarised across c, where the crystal conducts best. That polarisation's ε₁ first rises through zero at 1.37 eV, but with an ε₂ of 33 that is too damped to count as a plasmon. The lowest zero that is sharp, or has little loss, is the plasmon at 13.51 eV.", "For light polarised across c, the ε₂ of the transitions between bands is already over 1 at 0.3 eV, the lowest energy that is looked at, so no onset is given. A clear window, in which it stays under 1 just above the plasmon, is looked for only where the plasmon lies under 5 eV.", "At 633 nm, by axis, ε is 0.97 + 27i across c and 5.4 + 18i along c. Depending on the polarisation, it reflects 58% across c and 48% along c, a contrast of 10 points.", "The absorption of a small sphere of it in water has no strong, clear peak between 0.5 and 5 eV, but rises to 45 μm² per μm³ by 5 eV. The sphere's plasmon needs ε₁ near −3.5 and a small ε₂.", "From 3.11 eV to 3.99 eV, ε₁ is negative for one polarisation and positive for another, and that is the widest of several such stretches. But to count as hyperbolic it has to be larger in size than ε₂ in both, and no such range is 0.05 eV wide. Within that stretch it comes nearest at 3.56 eV, where ε is −1.5 + 16i across c and 1.7 + 17i along c."]}, "run_times": {"this_property": ["r²SCAN single point with independent-particle optics (4 atoms, 810 k-points, 405-point k-mesh for the optics, 79 bands, k·p interpolation between the k-points): 43 s on 4 vCPUs (AMD EPYC)."]}}